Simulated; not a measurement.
{"formula": "YZrSi", "space_group": "P4/nmm", "property": "magnetic moments under pressure", "method": {"name": "r²SCAN, from cells of slightly less and more volume with the shape and atoms relaxed, at 0 K", "program": "dft", "known_error": "In our tests of r²SCAN on three strongly magnetic metals, the net moment's fall with pressure was within 12% of the measured one in two of them, but three times too small in YFe₂, and in 29 crystals whose d ln m/d ln V was 1 or more, another meta-GGA found no magnetic order in half, and typically differed by a factor of two in the rest."}, "caution": "Some of these results are doubtful; see the notes after them.", "values": {"log_moment_slope_with_log_volume": null, "hydrostatic_bulk_modulus_GPa": 86.5}, "structure": {"origin_choice": 2, "cell": {"a": 4.183, "c": 7.839}, "sites": [["Y", "2c", 0.25, 0.25, 0.3488], ["Zr", "2a", 0.75, 0.25, 0], ["Si", "2c", 0.25, 0.25, 0.7436]], "relaxed_in": "r²SCAN", "starting_structure": "a calculated one from the Alexandria database"}, "ground_state": {"method": "r²SCAN", "program": "dft", "energy_above_hull_meV_per_atom": 44, "magnetic_order": "ferrimagnetic", "kind_of_order_is_decided_in_this_method": false}, "notes_on_the_results": {"notes": ["With 2% less and more volume (steps of 0.02 in ln V), and the shape and atoms relaxed, in the same magnetic order, the pressure changes by +1.78 and −1.67 GPa, which is a bulk modulus of 86.5 GPa. Each 1% of volume changes a by 0.35% and c by 0.30%.", "The integral of the spin density's size, which is 0.13 μB per atom, changes by −39.28% when squeezed and by +22.12% when stretched. Those make no single slope, as where the spin state changes. The squeezed side alone gives a d ln m/d ln V of 19.64 and the stretched side 11.06, and neither counts as a result.", "The remaining notes are on the crystal's structure and ground state.", "The magnetic order is undecided, since the lowest states are too close to rank with confidence. DFT often gives a metal weak moments that the real one lacks, so this one's may not be real."]}, "run_times": {"this_property": ["r²SCAN relaxation in a fixed cell, 5 runs (6 atoms, 648 k-points, spin-polarised): from 10 s (2 steps) to 32 s (6 steps) on 16 vCPUs, summing to 1.7 min."]}}